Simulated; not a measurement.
{"formula": "NaGaSeS", "space_group": "Cc", "property": "refractive index and optical absorption", "method": {"name": "r²SCAN+rVV10 by independent particles, moved to HSE06's gap, without excitons, local fields, phonons or spin–orbit coupling", "program": "dft", "known_error": "In our tests on 54 crystals with direct gaps over 1.2 eV, it missed the refractive index measured below the gap by 3% on average, while Abbe numbers were about a quarter too high, and absorption near the edge was often only half the measured."}, "notes": ["The onsets share the error of HSE06's gap. In our tests on 150 semiconductors to which it gave 1 to 4 eV, HSE06 missed the measured gap by 0.3 eV on average, and was up to about 1 eV too narrow in ionic ones.", "The remaining notes are on the crystal's structure and ground state.", "The gap in r²SCAN+rVV10 is typically 20 to 30% too narrow, by our tests."], "caution": "The crystal's structure or ground state is in some doubt; see the notes after the results.", "structure": {"cell": {"a": 8.824, "b": 9.559, "c": 6.17, "beta": 133.45}, "sites": [["Na", "4a", 0, 0.1319, 0], ["Ga", "4a", -0.0178, 0.3811, 0.4254], ["Se", "4a", 0.1208, 0.155, 0.6568], ["S", "4a", 0.0728, 0.4094, 0.161]], "relaxed_in": "r²SCAN+rVV10", "starting_structure": "a calculated one, made by putting other elements into a structure from the Materials Project or the Crystallography Open Database and relaxing it with the learned potential PET-OMat"}, "values": {"refractive_index_at_long_wavelengths": 2.22, "electronic_permittivity": 4.92, "refractive_index_at_589_nm": 2.33, "refractive_index_at_589_nm_by_polarisation": {"at 17° from c": 2.24, "at 26° from a": 2.35, "along b": 2.38}, "birefringence_at_long_wavelengths": 0.127, "birefringence_at_589_nm": 0.137, "abbe_number": 15, "onset_of_direct_absorption_at_1_per_μm_eV": 3.4, "onset_above_band_gap_eV": 0.12, "onset_of_direct_absorption_at_10_per_μm_eV": 4.29, "direct_absorption_at_589_nm_per_μm": 0, "efficiency_of_an_ideal_solar_cell_0.5_μm_thick_by_direct_absorption_percent": 1.7}, "ground_state": {"method": "r²SCAN+rVV10", "program": "dft", "energy_above_hull_meV_per_atom": 5, "magnetic_order": "none"}, "notes_on_the_results": {"notes": ["Every transition is moved up by 0.49 eV, which makes the least direct gap 3.28 eV, as in HSE06. That is also its band gap.", "The transition across r²SCAN+rVV10's least direct gap, at Γ, is allowed: its Kane energy 2|p|²/m is 3.07 eV, as a mean over polarisations.", "Some polarisation reaches 1 per μm at 3.29 eV, and at 3.91 eV all of them do, a spread of 0.62 eV. The first polarisation lies nearly perpendicular to the ab plane and the last along b, 90° apart.", "Up to 10 eV, the mean ε₂, smoothed by 0.1 eV, has peaks of 7.7 at 4.9 eV, 8.4 at 5.9 eV and 8.2 at 7.4 eV.", "The remaining notes are on the crystal's structure and ground state.", "The crystal's relaxation moved far from the starting structure."]}, "run_times": {"this_property": ["HSE06 single point with band energies (8 atoms, 48 k-points, bands at 1 k-point): 19 s on 16 vCPUs (Intel Xeon).", "r²SCAN+rVV10 single point with independent-particle optics (8 atoms, 96 k-points, 24-point k-mesh for the optics, 80 bands, k·p interpolation between the k-points): 56 s on 4 vCPUs (Intel Xeon).", "r²SCAN+rVV10 single point with independent-particle optics (8 atoms, 96 k-points, 1 k-point for the optics, 17 empty bands): 37 s on 4 vCPUs (Intel Xeon).", "Together these used 11 vCPU-minutes."]}}